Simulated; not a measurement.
{"formula": "SrAlNbO5", "space_group": "C2/c", "property": "band gap", "method": {"name": "HSE06, without phonons or spin–orbit coupling, but for the values that name the coupling", "program": "dft"}, "notes": ["HSE06's band edges were sought on its k-mesh, at points where the ground state's bands lie at or near their edges, and where its own levels pointed to a narrower gap. So a place that symmetry doesn't fix is usually taken from those bands, and is only rough.", "Coordinates of k are in the reciprocal axes of the conventional cell."], "structure": {"cell": {"a": 6.871, "b": 9.131, "c": 7.438, "beta": 114.37}, "sites": [["Sr", "4e", 0, 0.3313, 0.25], ["Al", "4e", 0, 0.6863, 0.25], ["Nb", "4a", 0, 0, 0], ["O", "4e", 0, 0.0639, 0.25], ["O", "8f", 0.0941, 0.2031, 0.6068], ["O", "8f", 0.1978, 0.4355, 0.9063]], "relaxed_in": "r²SCAN", "starting_structure": "a calculated one from the Alexandria database"}, "values": {"band_gap_eV": 4.73, "gap_type": "indirect", "valence_top_at": "near k = (0.4, 0, −0.14)", "conduction_bottom_at": "Γ", "least_direct_gap_eV": 4.83, "least_direct_gap_at": "near k = (0.27, 0, −0.01)", "band_gap_with_spin_orbit_eV": 4.72}, "ground_state": {"method": "r²SCAN", "program": "dft", "energy_above_hull_meV_per_atom": 21, "band_gap_eV": 3.7, "magnetic_order": "none"}, "notes_on_the_results": {"notes": ["The gap with spin–orbit coupling is HSE06's, less the 0.01 eV that the coupling takes from the gap in r²SCAN on this structure."], "on_the_method": {"known_error": "In our tests on 35 oxides of early transition metals to which it gave over 4 eV, HSE06's gap was always wider than the measured one, mostly an edge of absorption, by 1.0 eV on average."}}, "run_times": {"this_property": ["HSE06 single point with band energies (16 atoms, 24 k-points, bands at 4 k-points): 17 s on 16 vCPUs (AMD EPYC).", "r²SCAN+SOC single point with band energies (16 atoms, 45 k-points, with a search for the band edges over many further k-points): 17 s on 16 vCPUs (AMD EPYC).", "Together these used 9.1 vCPU-minutes.", "Of these, the runs added for a study of the band edges with spin–orbit coupling (methods run: r²SCAN+SOC) used 4.5 vCPU-minutes.", "A calculation may also rest on runs that weren't added for it."]}}